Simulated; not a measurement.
{"formula": "Mg5PdAu6", "space_group": "Immm", "property": "electric field gradients and quadrupole couplings", "method": {"name": "r²SCAN", "program": "our DFT code", "known_error": "These runs use's own PAW data, which differ from the ground state's."}, "notes": ["The gradients are for atoms at rest. Vzz is the tensor's principal value of largest size. A coupling is the size of eQVzz/h, for the isotope's tabulated quadrupole moment Q (Stone, IAEA, INDC(NDS)-0833, 2021). A site's number counts its element's sites in the structure's order.", "Spin–orbit coupling is left out, which can move the gradients at and beside Au. In our tests it moved some heavy elements' by next to nothing, and Bi's in Bi₂Se₃ by over half."], "caution": "Some of these results are doubtful; see the notes after them.", "values": {"sites": {"Mg1": {"Vzz_1e21_V_per_m2": -0.62, "asymmetry": 0.43, "isotope": "25Mg", "quadrupole_coupling_size_MHz": 2.97, "highest_NQR_line_MHz": 0.861}, "Mg2": {"Vzz_1e21_V_per_m2": -0.18, "asymmetry": 0.14, "isotope": "25Mg", "quadrupole_coupling_size_MHz": 0.867, "highest_NQR_line_MHz": 0.259}, "Mg3": {"Vzz_1e21_V_per_m2": -0.12, "asymmetry": 0.65, "isotope": "25Mg", "quadrupole_coupling_size_MHz": 0.554, "highest_NQR_line_MHz": 0.155}, "Pd": {"Vzz_1e21_V_per_m2": 1.11, "asymmetry": 0.66, "isotope": "105Pd", "quadrupole_coupling_size_MHz": 17.7, "highest_NQR_line_MHz": 4.95}, "Au1": {"Vzz_1e21_V_per_m2": 9.23, "asymmetry": 0.68, "Vzz_axis": "along c", "isotope": "197Au", "quadrupole_coupling_size_MHz": 122, "highest_NQR_line_MHz": 65.6}, "Au2": {"Vzz_1e21_V_per_m2": -10.5, "asymmetry": 0.48, "Vzz_axis": "along its bonds to Mg and Pd", "isotope": "197Au", "quadrupole_coupling_size_MHz": 139, "highest_NQR_line_MHz": 72.0}}}, "structure": {"cell": {"a": 4.463, "b": 6.862, "c": 13.421}, "sites": [["Mg", "2a", 0, 0, 0], ["Mg", "4i", 0, 0, 0.345], ["Mg", "4j", 0.5, 0, 0.1715], ["Pd", "2d", 0.5, 0, 0.5], ["Au", "4h", 0, 0.2669, 0.5], ["Au", "8l", 0, 0.2429, 0.1686]], "relaxed_in": "r²SCAN", "starting_structure": "a calculated one from the Alexandria database"}, "ground_state": {"method": "r²SCAN", "program": "our DFT code", "energy_above_hull_meV_per_atom": 26, "magnetic_order": "none"}, "notes_on_the_results": {"notes": ["By Löwdin's projections in our DFT code, Au1's d orbitals hold 9.82 electrons, and dxy + dx²−y² − (dxz + dyz)/2 − dz² is 0.00, with z along the axis of Vzz; Au2's d orbitals hold 9.83 electrons, and dxy + dx²−y² − (dxz + dyz)/2 − dz² is 0.00, with z along the axis of Vzz. These counts move charge from anions to cations, so they compare only between sites with like neighbours, and to about 0.03 electron. A positive imbalance makes Vzz more positive, but uneven p orbitals, which aren't counted, often outweigh it.", "The gradient at Pd is what is left of large parts that cancel. In our repeats of gradients over 0.3 × 10²¹ V/m² that passed our other checks, our DFT code's and VASP's sizes differed by over a quarter at 3 of 36 sites of Pd.", "The gradient at Au1 and Au2 is less sure than the known error says. Those of linear gold(I) were 11 to 38% too small, and those of square-planar gold(III) up to 1.9 mm/s off, most of all where the measured one is near zero.", "At Mg1, Mg2, Mg3 and Pd, a coarser mesh of k-points may change the gradient by up to a quarter, or by 0.04 × 10²¹ V/m² where it is small."]}, "run_times": {"this_property": ["Our DFT code, r²SCAN single point with electric field gradients (12 atoms, 960 k-points): 1.9 min on 4 vCPUs (Intel Xeon).", "Our DFT code, r²SCAN single point with electric field gradients on a coarser k-mesh as a check (12 atoms, 432 k-points): 36 s on 4 vCPUs (Intel Xeon).", "Our DFT code, r²SCAN single point (12 atoms, 432 k-points): 42 s on 4 vCPUs (AMD EPYC).", "Together these used 13 vCPU-minutes."]}}